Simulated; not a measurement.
{"formula": "CaGa2S4", "space_group": "Cccm", "property": "Seebeck coefficient against doping and temperature", "of": {"carriers": "holes"}, "method": {"name": "Boltzmann equation at a constant relaxation time, on r²SCAN's bands with spin–orbit coupling", "program": "The DFT code and BoltzTraP2 26.3.1", "known_error": "In our only tests with gaps over 1 eV in r²SCAN, on three oxides and TiCoSb, whose gaps reach 2.2 eV, it fell short of all 14 measured coefficients, typically by a third. Our checks add no k-points between the lines that a note describes, so a value can occasionally be off by several times what they show, above all where many bands cross near an edge, as in a supercell."}, "notes": ["Each mass is that of one parabolic band with as many holes and the same conductivity or Seebeck coefficient.", "The values without an axis are for grains of all orientations side by side.", "While one sign of carrier conducts, the coefficient depends on how the relaxation time changes with energy, and not on its length. The second set of values has scattering in proportion to the density of states, which in doped crystals missed measurements by more, nearly always falling short, and sometimes had the wrong sign.", "The highest power factor is sought among the dopings of 10¹⁷ to 10²¹ per cm³ that give the coefficient the carriers' own sign, and leave the Fermi level within 0.5 eV of the gap.", "Doping only moves the Fermi level in the static crystal's bands, which is crude at 10²¹ per cm³. Phonon drag and polarons are left out, and whether the crystal can be so doped or so heated isn't calculated.", "The remaining notes are on the crystal's structure and ground state.", "A real form can lie above another if it is made at high pressure or temperature. DFT can also misrank two forms, as r²SCAN puts rutile above anatase, and hcp Co above bcc.", "The gap in r²SCAN is typically 20 to 30% too narrow, by our tests."], "caution": "The crystal's structure or ground state is in some doubt; see the notes after the results.", "structure": {"cell": {"a": 6.01, "b": 10.151, "c": 10.178}, "sites": [["Ca", "4a", 0, 0, 0.25], ["Ga", "8l", 0.0015, 0.2661, 0], ["S", "8k", 0.25, 0.25, 0.1697], ["S", "8l", 0.227, 0.9187, 0]], "relaxed_in": "r²SCAN", "starting_structure": "a calculated one from the Materials Project"}, "values": {"net_doping_per_cm3": [1e+18, 1e+19, 1e+20, 1e+21], "seebeck_coefficient_microvolt_per_K": {"300 K": [600, 403, 218, 67], "600 K": [693, 495, 299, 119], "900 K": [740, 541, 344, 155]}, "seebeck_coefficient_with_scattering_by_density_of_states_microvolt_per_K": {"300 K": [517, 322, 146, 46], "600 K": [631, 433, 242, 85], "900 K": [688, 490, 294, 115]}, "seebeck_coefficient_by_axis_microvolt_per_K": {"a": {"300 K": [603, 406, 222, 74], "600 K": [701, 503, 307, 128], "900 K": [750, 552, 354, 166]}, "b": {"300 K": [583, 386, 201, 56], "600 K": [675, 477, 282, 106], "900 K": [724, 525, 328, 142]}, "c": {"300 K": [640, 442, 249, 76], "600 K": [715, 517, 319, 129], "900 K": [754, 556, 357, 163]}}, "conductivity_over_relaxation_time_1e18_per_ohm_m_s": {"300 K": [0.033, 0.33, 3.2, 27], "600 K": [0.028, 0.28, 2.8, 24], "900 K": [0.025, 0.25, 2.4, 22]}, "conductivity_over_relaxation_time_by_axis_1e18_per_ohm_m_s": {"a": {"300 K": [0.022, 0.22, 2.2, 19], "600 K": [0.02, 0.2, 2.0, 18], "900 K": [0.018, 0.18, 1.8, 17]}, "b": {"300 K": [0.054, 0.54, 5.1, 35], "600 K": [0.041, 0.41, 3.9, 31], "900 K": [0.033, 0.33, 3.2, 27]}, "c": {"300 K": [0.022, 0.22, 2.4, 26], "600 K": [0.024, 0.24, 2.5, 24], "900 K": [0.023, 0.23, 2.3, 22]}}, "fermi_level_below_the_valence_band_top_eV": {"300 K": [-0.11, -0.05, 0.02, 0.14], "600 K": [-0.28, -0.16, -0.04, 0.12], "900 K": [-0.48, -0.3, -0.12, 0.09]}, "conductivity_mass_in_electron_masses": {"300 K": [0.86, 0.86, 0.88, 1.1], "600 K": [0.99, 0.99, 1.0, 1.2], "900 K": [1.1, 1.1, 1.2, 1.3]}, "seebeck_mass_in_electron_masses": {"300 K": [2.3, 2.3, 2.4, 2.3], "600 K": [2.3, 2.3, 2.3, 2.2], "900 K": [2.2, 2.2, 2.2, 2.1]}, "highest_power_factor_over_relaxation_time_1e10_W_per_m_K2_s": {"300 K": 18, "600 K": 38, "900 K": 53}, "doping_at_that_power_factor_per_cm3": {"300 K": 3e+20, "600 K": 5e+20, "900 K": 8e+20}, "seebeck_coefficient_at_that_power_factor_microvolt_per_K": {"300 K": 142, "600 K": 166, "900 K": 173}, "gap_of_these_bands_eV": 3.06}, "ground_state": {"method": "r²SCAN", "program": "dft", "energy_above_hull_meV_per_atom": 18, "magnetic_order": "none"}, "notes_on_the_results": {"notes": ["The bands have a gap of 3.06 eV, against a gap of 3.06 eV without spin–orbit coupling.", "Within 0.3 eV of their top, the valence bands have maxima at the zone-boundary point k = (0, 0, 0.5) (one valley, shared by 2 bands), at a point near k = (0, 0.5, 0) (2 valleys, 0.04 eV lower) and at Γ (one valley, 0.18 eV lower). Here k is in the reciprocal axes of the conventional cell. Valleys with a barrier of under 15 meV between them count as one. Where two bands cross, the interpolation can make the crossing look like a valley.", "The sums count the calculated bands' states within 1.2 eV of the band edges, with BoltzTraP2's limit on the Fermi function's argument (fd._FD_XMAX) set to 60. For the second set, our script finds the mean squared velocity at each energy in bins of 0.005 meV, on up to eight randomly shifted k-meshes.", "BoltzTraP2 interpolated the bands from 1,179 k-points that symmetry leaves distinct, and misses further points near the edges by about 1 meV. The crystal's lattice planes lie up to 10.2 Å apart, so each k-point near a band edge was put on a line of 16 across the zone, at right angles to those planes. As a check, the sums were repeated with lines of half as many, and with a Fourier series that is smoother from one line to the next, each time with other random shifts. That changes the given tables of Seebeck coefficients and conductivities by 1% or less, with a coefficient's size taken as at least 86 μV/K and at most 500.", "The remaining notes are on the crystal's structure and ground state.", "The crystal lies 18 meV per atom above another structure of this formula, one from the Materials Project in space group Fddd."]}, "run_times": {"this_property": ["r²SCAN+SOC single point with band energies, 3 runs (14 atoms, 32 k-points): from 19 s (bands at 32 k-points) to 69 s (bands at 171 k-points) on 16 vCPUs (AMD EPYC), summing to 2.4 min.", "r²SCAN+SOC single point with band energies, 4 runs (14 atoms, 32 k-points): from 91 s (bands at 220 k-points) to 3.3 min (bands at 219 k-points) on 16 vCPUs (Intel Xeon), summing to 8.7 min.", "BoltzTraP2, band interpolation and Boltzmann transport, 3 runs (14 atoms, 13 bands): from 16 s (620 irreducible k-points) to 24 s (1,179 irreducible k-points) on 4 vCPUs (AMD EPYC), summing to 57 s.", "BoltzTraP2, band interpolation and search for valleys (14 atoms, 13 bands, 307 irreducible k-points): 2 s on 4 vCPUs (AMD EPYC).", "Together these used 3.0 vCPU-hours."]}}